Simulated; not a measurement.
{"formula": "Cs2PtC2", "space_group": "P-3m1", "property": "effective masses", "method": {"name": "r²SCAN without spin–orbit coupling or phonons, as the bare bands' conductivity masses, averaged over each edge's carriers at 300 K", "program": "The DFT code and BoltzTraP2 26.3.1", "known_error": "In our tests against HSE06 with spin–orbit coupling, r²SCAN's mean masses were 8% off for the electrons of 12 semiconductors and 13% off for the holes of nine, which were mostly too light."}, "notes": ["A carrier's mass is the harmonic mean over directions.", "The distance to the next band is the least at one k-point, among the states within 0.1 eV of the edge.", "Spin–orbit coupling on its heavy atoms can change the masses markedly.", "The remaining notes are on the crystal's structure and ground state.", "In an intermetallic compound, boride, carbide or silicide of a transition metal, the gap in r²SCAN can be too wide as well as too narrow.", "With spin–orbit coupling a gap in r²SCAN is usually too narrow, so it needn't be nearer the real one than the gap without."], "values": {"electron_mass_mₑ": 0.37, "electron_masses_by_direction_mₑ": {"in the ab plane": 1.1, "along c": 0.16}, "electron_density_of_states_mass_mₑ": 0.91, "effective_density_of_conduction_states_at_300_K_per_cm3": 2.2e+19, "conduction_bottom_at": "A", "distance_to_the_next_conduction_band_eV": 0.0, "hole_mass_mₑ": 0.47, "hole_masses_by_direction_mₑ": {"in the ab plane": 19, "along c": 0.16}, "hole_density_of_states_mass_mₑ": 4.9, "effective_density_of_valence_states_at_300_K_per_cm3": 2.7e+20, "valence_top_at": "L", "distance_to_the_next_valence_band_eV": 0.0}, "structure": {"cell": {"a": 5.69, "c": 5.216}, "sites": [["Cs", "2d", "1/3", "2/3", 0.2757], ["Pt", "1a", 0, 0, 0], ["C", "2c", 0, 0, 0.3786]], "relaxed_in": "r²SCAN", "starting_structure": "a measured one from the Crystallography Open Database"}, "ground_state": {"method": "r²SCAN", "program": "dft", "energy_above_hull_meV_per_atom": 0, "magnetic_order": "none"}, "notes_on_the_results": {"notes": ["Two bands meet at the conduction bottom."]}, "run_times": {"this_property": ["r²SCAN single point with band energies, 6 runs (5 atoms, 80 k-points): from 8 s (bands at 62 k-points) to 14 s (bands at 320 k-points) on 4 vCPUs (AMD EPYC), summing to 67 s.", "BoltzTraP2, band interpolation and Boltzmann transport (5 atoms, 4 bands, 713 irreducible k-points): 36 s on 4 vCPUs (Intel Xeon).", "Together these used 6.9 vCPU-minutes."]}}